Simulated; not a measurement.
{"material": "amorphous La₆₉Zr₃₁ oxide", "nominal_atomic_percent": {"La": 25.99, "O": 62.34, "Zr": 11.68}, "how_its_cells_were_made": "The learned potential PET-MAD-S 1.6 cooled 6 melts of about 100 atoms (starting temperature 4000 to 4400 K) at 88 to 97 K/ps, with its pressure corrected to DFT's, to 45% of their starting temperature, and then to 300 K in a few ps. VASP, in r²SCAN+rVV10 without spin, then relaxed each glass's atoms and volume at 0 K. Springs kept the hot anions from pairing. So fast a quench leaves more disorder than a real glass has, and the composition may really crystallise or unmix.", "cell": "Number 5 of 6. One cell's values scatter about the glass's.", "atoms_in_the_cell": {"La": 26, "O": 63, "Zr": 12}, "structure": {"method": "A learned potential's quench, last relaxed in r²SCAN+rVV10 by our DFT code.", "cubic_cell_side_angstrom": 11.782, "positions_angstrom": {"La": [[4.07, 4.59, 3.44], [0.52, 4.06, 10.1], [0.39, 4.0, 3.26], [6.03, 5.05, 6.9], [7.42, 10.58, 1.99], [4.03, 10.85, 3.17], [6.44, 5.41, 10.94], [0.46, 0.26, 4.35], [8.91, 0.02, 6.52], [1.37, 6.13, 6.3], [1.18, 7.64, 3.07], [8.6, 2.68, 9.54], [8.63, 1.86, 3.7], [3.84, 8.34, 0.6], [5.36, 11.16, 10.55], [11.15, 9.02, 7.34], [9.25, 10.37, 10.2], [6.1, 2.22, 1.3], [2.34, 1.73, 0.93], [2.72, 2.39, 7.07], [3.55, 6.5, 8.9], [0.36, 7.91, 11.03], [11.03, 3.0, 6.77], [7.28, 8.38, 7.58], [5.28, 11.33, 7.02], [9.65, 5.39, 1.19]], "O": [[1.76, 5.94, 10.85], [2.02, 11.57, 2.38], [11.67, 6.0, 2.01], [11.32, 0.69, 2.04], [9.25, 8.21, 8.98], [0.6, 2.07, 8.64], [4.53, 3.38, 5.64], [2.69, 8.49, 10.32], [5.74, 8.62, 3.07], [1.55, 8.94, 1.06], [8.59, 8.64, 2.77], [8.38, 1.16, 1.5], [5.84, 6.23, 4.32], [9.03, 8.56, 5.86], [7.9, 4.98, 9.26], [2.0, 5.53, 4.2], [4.02, 6.51, 6.35], [4.41, 9.95, 8.76], [2.82, 3.4, 10.84], [3.27, 6.52, 1.89], [4.11, 2.11, 2.82], [4.42, 6.45, 11.09], [10.52, 6.16, 10.68], [4.96, 4.26, 0.83], [5.62, 9.17, 5.99], [7.4, 10.78, 11.4], [10.43, 11.32, 8.32], [10.04, 3.35, 2.44], [6.45, 2.87, 10.65], [7.36, 6.39, 1.15], [10.21, 0.96, 10.65], [3.06, 8.8, 4.14], [11.3, 7.72, 4.86], [4.55, 1.26, 8.64], [5.85, 6.81, 8.54], [7.39, 10.71, 8.19], [1.27, 2.35, 5.35], [11.59, 9.83, 3.03], [4.42, 1.28, 11.58], [4.9, 10.36, 0.91], [11.07, 4.86, 5.3], [8.29, 6.1, 6.87], [9.17, 3.54, 11.65], [6.59, 3.11, 3.5], [10.95, 6.64, 7.41], [1.82, 8.25, 7.5], [1.88, 11.56, 8.15], [10.72, 9.73, 0.17], [0.22, 2.93, 0.36], [10.43, 1.5, 5.07], [8.94, 2.13, 7.36], [4.72, 4.29, 8.75], [10.99, 10.56, 5.63], [8.84, 11.12, 3.97], [0.38, 9.73, 9.46], [2.33, 3.94, 1.88], [3.94, 0.41, 5.29], [8.77, 6.07, 3.76], [6.06, 0.31, 3.07], [1.12, 0.03, 11.31], [1.82, 4.53, 7.84], [10.39, 4.17, 8.73], [6.75, 0.98, 5.73]], "Zr": [[3.1, 5.1, 0.39], [7.2, 7.13, 2.97], [9.57, 6.05, 8.85], [0.36, 10.7, 1.21], [4.56, 2.69, 10.0], [4.64, 7.86, 4.91], [0.26, 0.25, 9.42], [9.93, 9.44, 4.15], [2.39, 9.69, 8.73], [10.24, 1.96, 0.73], [9.76, 6.42, 5.47], [5.33, 1.8, 4.53]]}}, "density": {"method": "The volume that VASP's r²SCAN+rVV10 gave after the learned potential's quench.", "known_error": "It was 4% from the measured density (root mean square) in 45 oxide glasses and dense films.", "g_per_cm3": 5.8}, "thermal_conductivity": {"method": "Calculated by the harmonic theory of Allen and Feldman, in r²SCAN+rVV10 without spin, by our plane-wave PAW DFT code. That relaxed the cell's atoms again at its volume, to 0.003 eV/Å, and found its force constants by perturbation theory, at 500 eV and Γ. They were interpolated to 4×4×4 wavevectors, with the long-ranged forces of the Born charges. A mode's diffusivity sums its couplings to the others by the heat flux, and we gave that sum's delta function a Gaussian's standard deviation of 0.87 meV, which is four spacings of the lower half of the modes. The modes have Bose–Einstein statistics, and the structure is frozen at every temperature. Anharmonicity, the long free paths of sound waves, any electrons' heat and a film's interfaces are left out.", "known_error": "It usually reads low, and it failed its check on films. For about 55 bulk oxide glasses at room temperature, it gave a median 0.8 of the measured value, and 0.65 to 1.1 for eight in ten. About a quarter of those were measured as diffusivities, which we multiplied by our own heat capacities. For 19 oxide and nitride films the median was 0.8 too, but that range was 0.5 to 1.6, and it predicted the changes between one laboratory's films no better than assuming none. In–Zn and In–Ga–Zn oxides read 0.45 to 0.75, and no oxide of Hf or Zr could be checked. Other temperatures are nearly unchecked, and the cold values can be much lower still, as Si₃N₄'s was at 100 K.", "cautions": ["Some of these results are doubtful; see the notes after them."], "at_300_k_w_per_m_k": 0.744, "along_x_y_and_z_at_300_k_w_per_m_k": [0.765, 0.721, 0.748], "by_temperature_w_per_m_k": {"100 K": 0.412, "150 K": 0.549, "200 K": 0.641, "250 K": 0.703, "300 K": 0.744, "400 K": 0.794, "500 K": 0.82, "600 K": 0.835}, "notes_on_the_results": {"cautions": ["In this cell, some interpolated modes away from Γ are imaginary, and are left out."]}}, "dielectric_response": {"method": "Perturbation theory in r²SCAN+rVV10 by our DFT code, on a shifted 2×2×2 mesh, with the ions' part from the harmonic modes at Γ. One soft mode can dominate that part in a cell.", "known_error": "These weren't themselves checked against measurements. In 356 oxide cells both constants were a median 2% above those of a method in VASP, whose static constant erred by about 25% against measured oxides. That one was 1.6 to 1.8 times too high for five of nine films with much La or Zr, and only 0.4 to 0.6 of the four highest measured constants, those of Nb₂O₅, SrTa₂O₆, LaLuO₃ and a bismuth borate.", "electronic_dielectric_constant": 4.22, "static_dielectric_constant": 24.4, "mean_born_charges_e": {"La": 4.13, "O": -2.62, "Zr": 4.8}}, "run_times": ["r²SCAN+rVV10 relaxation, perturbation theory with a field and Allen–Feldman sums in our DFT code (101 atoms): 685 s on 16 vCPUs (AMD EPYC)."]}